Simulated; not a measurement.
{"formula": "AgBi4F13", "space_group": "I-4", "property": "point defect", "of": {"defect": "Bi vacancy"}, "method": {"name": "r²SCAN supercell at one k-point, searched from several starting structures in PBEsol, corrected for its size, and set against HSE06's band edges", "program": "VASP 6.6.1, with our DFT code for the band edges and the permittivity, and pydefect 0.10.1 for the correction", "known_error": "This sort of defect wasn't checked systematically, but donors' levels deeper than 0.1 eV were 0.4 eV from measured ones on average, and anion vacancies' 0.6 eV, and localised holes were up to 0.8 eV too deep; formation energies were 0.5 eV off for Schottky and Frenkel pairs, nearly all in halides, and a like calculation of neutral oxygen vacancies was 0.8 eV off."}, "notes": ["Charges from +1 to −3 were calculated, in a supercell of 72 atoms whose images lie 10.9 Å apart. There, at one mean-value k-point, away from Γ, VASP relaxed 53 defect structures with PBEsol, and then, with r²SCAN, the best at each charge that the defect held. A relaxation stops, often at its first step in the second functional, once it is predicted to gain under 4 meV more in the first or 8 meV in the second, and that gain is counted. One that runs out of steps may have up to 50 meV left. The size correction (after Kumagai and Oba) uses a static permittivity of 20 to 36 by axis.", "In such a compound of Bi, HSE06's gap may be too wide as well as too narrow, and the levels' depths err with it. The edges' error also passes into the formation energies of charged states, and of those with a shallow or localised carrier.", "The remaining notes are on the crystal's structure and ground state.", "r²SCAN puts Cu's and Ag's filled d levels too high, so such a compound's gap is typically 1 to 2 eV too narrow, and can close.", "With spin–orbit coupling a gap in r²SCAN is usually too narrow, so it needn't be nearer the real one than the gap without."], "caution": "Some of these results are doubtful; see the notes after them.", "structure": {"cell": {"a": 9.093, "c": 6.043}, "sites": [["Ag", "2a", 0, 0, 0], ["Bi", "8g", 0.0618, 0.2976, 0.5095], ["F", "2c", 0, 0.5, 0.25], ["F", "8g", 0.0665, 0.3588, 0.8935], ["F", "8g", 0.0834, 0.8588, 0.6871], ["F", "8g", 0.1204, 0.7704, 0.2765]], "relaxed_in": "r²SCAN", "starting_structure": "a guess, made by putting other elements into another crystal's structure, and relaxing or resizing it with learned potentials"}, "values": {"host_band_gap_eV": 5.66, "stable_charges": [-1, -2, -3], "further_charges_may_be_stable": true, "transition_levels": [{"charges": "-1/-2", "above_valence_band_eV": null, "below_conduction_band_eV": null}, {"charges": "-2/-3", "above_valence_band_eV": 1.85, "below_conduction_band_eV": 3.82, "kind": "hole localised at the defect"}], "formation_energy_with_fermi_level_at_valence_band_top_eV": {"-1": null, "-2": 3.14, "-3": 4.99}, "formation_energy_with_fermi_level_in_mid_gap_eV": -3.51, "growth_for_these_energies": {"favours_the_defect": "most", "chemical_potentials_from_elements_at_0_K_eV": {"Bi": -6.05}, "in_equilibrium_with": ["solid BiF₃ from the Materials Project", "solid AgF₂ from the Materials Project"]}, "opposite_growth": {"chemical_potentials_from_elements_at_0_K_eV": {"Bi": -2.95}, "in_equilibrium_with": ["solid BiF₃ from the Materials Project", "solid Ag₂F from the Materials Project"], "adds_to_formation_energy_eV": 3.1}, "unpaired_electrons": {"-2": 1, "-3": 0}, "capture_of_a_carrier": {"charge_before": -2, "captures": "electron", "zero_phonon_line_eV": 3.82, "relaxation_energy_eV": 1.49, "mean_phonon_energy_meV": 41, "huang_rhys_factor": null, "classical_barrier_to_nonradiative_capture_eV": 0.9, "emission_peak_if_radiative_eV": 2.32, "emission_width_at_300_K_eV": 0.72}}, "ground_state": {"method": "r²SCAN", "program": "our DFT code", "energy_above_hull_meV_per_atom": 0, "magnetic_order": "none"}, "notes_on_the_results": {"notes": ["Aligned by the mean electrostatic potential, HSE06's valence-band top lies 1.07 eV below r²SCAN's, and its conduction-band bottom 0.41 eV above r²SCAN's, whose gap is 4.19 eV with the supercell's settings. These values leave out spin–orbit coupling, which narrows the ground state's gap by 0.84 eV. Unless it is said below, a deep level stays put while those edges move, so its depth changes by that edge's shift.", "The level (−1/−2) isn't given: a further hole may well be held like the one before it, but this method can't show how deeply. At the level (−2/−3) the hole is localised on a single Ag (one with 4 F neighbours). Its energy is taken from the orbital that it empties, in the distorted cell with that orbital filled, since r²SCAN would spread it out, and moves with the valence-band top from r²SCAN to HSE06. It isn't known whether the defect can turn positive.", "At a charge of −3, its 9 nearest F (at first 2.22 to 2.67 Å away) move by up to 0.4 Å outwards. At a charge of −2 the defect has the localised hole. 78% of its orbital is on one Ag. The Ag's 4 bonds to F, of 2.33 to 2.46 Å, change by between −0.25 and +0.41 Å. The Ag moves 0.68 Å relative to those neighbours.", "At a charge of −2 the defect can capture an electron from the conduction-band bottom, which frees 3.82 eV. The atoms then move, by 8.4 amu^½ Å in mass-weighted distance, and give 1.49 eV to phonons, so the emission peaks at 2.32 eV. Of that relaxation, 0.46 eV is the correction for the cell's size, mostly for the ions' polarisation beyond it. The motion and its forces are only those within the cell. By the forces that set off that motion, the phonons' mean energy is 41 meV, and so the Huang–Rhys factor is 37. That makes the band 0.58 eV wide at half its height in the cold, and 0.72 eV at 300 K. The two states' parabolas cross 0.90 eV up, which is the classical barrier to capture without light. Any error in HSE06's gap passes into these energies. Stiff modes rule the phonons' mean energy, and far softer ones the atoms' motion, so that Huang–Rhys factor can't be trusted. The electron is taken from its band's edge, though by this method it first traps itself in this crystal, by 1.21 eV, which would lower the zero-phonon line by as much. In our tests in GaN, this method's emission peaks were 0.15 to 0.9 eV too low.", "At a charge of +1, 0 and −1 at least one starting structure didn't settle, or rearranged the whole cell, and is left out. At a charge of −1 or above, the vacancy's holes can bond the anions around it in many ways. So further starting structures brought those anions together, or moved one towards the empty site. The most promising new structures, if any, were also relaxed in r²SCAN, and count where it finds them clearly lower. A still lower one isn't ruled out.", "These further numbers aren't settled. A state at a charge of −1 isn't counted, since this method can't put a further, loosely held hole on the same footing as the trapped first one. If it is counted, then by r²SCAN's own states, at +1, −1, −2 and −3, without the trapped one, (−1/−2) lies 1.77 eV inside the valence band. A carrier in a wide orbital is counted from its band edge there, and moves with it from r²SCAN to HSE06. The energy of so spread a hole depends on the cell. At its one k-point, the perfect crystal's highest filled level lies 0.05 eV below the valence-band top.", "By this method a hole also traps itself in the perfect crystal, by 1.34 eV, so no more than the rest of its depth binds it to the defect. Whether a charge more positive than −1 is stable isn't known, since that turns on an energy that this method can't give.", "These numbers aren't settled, and are only for information. With the Fermi level at the valence-band top, the formation energy came out at 2.90 eV or less at a charge of 0 and 2.98 eV or less at −1. A bound isn't a run's energy, but that of the next charge with a weakly bound carrier added.", "F₂ is taken as no richer than at 1000 K and 1 bar, and all else is at 0 K. With the Fermi level less than 4.09 eV below the conduction-band bottom its energy is below zero, so it would form until it had pushed the Fermi level back."]}, "run_times": {"this_property": ["Our DFT code, r²SCAN single point (18 atoms, 45 k-points): 11 s on 4 vCPUs (AMD EPYC).", "Our DFT code, HSE06 single point with band energies (18 atoms, 3×3×3 k-mesh, bands at 3 k-points): 54 s on 16 vCPUs (AMD EPYC).", "Our DFT code, r²SCAN single point with band energies (18 atoms, 5×5×5 k-mesh, bands at 4 k-points): 29 s on 4 vCPUs (Intel Xeon).", "Our DFT code, r²SCAN DFPT Γ-point phonons, permittivity and Born charges with their ground state (18 atoms, 45 k-points, further k-points of its own for the field's response): 49 s on 16 vCPUs (AMD EPYC).", "pydefect, finite-size charge corrections, 39 runs: 1 to 4 s each on 4 vCPUs, summing to 83 s.", "Its runs, timed or not, include those on the perfect crystal, and any on an element, but not those behind its hull of competing phases."]}}